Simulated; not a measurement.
{"formula": "CuGaSe2", "space_group": "I-42d", "property": "point defect", "of": {"defect": "Mg on Cu's site"}, "method": {"name": "HSE06 supercell at one k-point, with the atoms relaxed from where r²SCAN left them after a search in PBEsol, and corrected for its size, with r²SCAN's changes of energy in a larger supercell of 128 atoms", "program": "VASP 6.6.1, with our DFT code for the band gap and the permittivities, and pydefect 0.10.1 for the correction", "known_error": "Twenty donors' levels were 0.13 eV from measured ones on average, but the eight deeper than 0.1 eV were 0.3 off and the worst 1.2; those tests had no larger supercell and no relaxation in the hybrid."}, "notes": ["Charges from +1 to −1 were calculated, in a supercell of 48 atoms whose images lie 10.5 Å apart. There, at one mean-value k-point, away from Γ, VASP relaxed seven defect structures with PBEsol, and then, with r²SCAN, the best at each charge that the defect held. A relaxation stops, often at its first step in the second functional, once it is predicted to gain under 4 meV more in the first or 8 meV in the second, and that gain is counted. One that runs out of steps may have up to 50 meV left. The size correction (after Kumagai and Oba) uses a static permittivity of 11.7 to 12.5 by axis.", "A DX centre isn't ruled out, since the search has missed that deep state of charge −1 in other such donors. Only the nearest neighbours are listed, so longer bonds may be left out.", "A shallow level's depth isn't the hybrid's own, since the model takes its mass and permittivity from the study in r²SCAN.", "The remaining notes are on the crystal's structure and ground state.", "r²SCAN puts Cu's and Ag's filled d levels too high, so such a compound's gap is typically 0.6 to 1.1 eV too narrow, and can close."], "caution": "Some of these results are doubtful; see the notes after them.", "values": {"host_band_gap_eV": 1.42, "stable_charges": [1, 0], "further_charges_may_be_stable": true, "transition_levels": [{"charges": "+1/0", "above_valence_band_eV": 1.41, "below_conduction_band_eV": 0.01, "kind": "shallow donor"}]}, "structure": {"cell": {"a": 5.608, "c": 11.099}, "sites": [["Cu", "4a", 0, 0, 0], ["Ga", "4b", 0, 0, 0.5], ["Se", "8d", 0.2464, 0.25, 0.125]], "relaxed_in": "r²SCAN", "starting_structure": "a measured one from the Crystallography Open Database"}, "ground_state": {"method": "r²SCAN", "program": "our DFT code", "energy_above_hull_meV_per_atom": 0, "magnetic_order": "none"}, "notes_on_the_results": {"notes": ["VASP then relaxed the perfect cell and two of the defect's structures in HSE06, on the same lattice. The perfect cell's atoms moved by up to 0.03 Å, which gained 0.07 eV, and the defect's structures were given the same moves beforehand. The valence-band top is the perfect cell's highest level, moved by r²SCAN's step from its k-point to the true top. The gap of 1.42 eV is HSE06's by our DFT code on r²SCAN's structure, plus the 0.07 eV by which relaxing widened it at the cell's k-point.", "With r²SCAN, VASP also relaxed the states that are stable or nearly so in a larger supercell, of 128 atoms whose images lie 15.8 Å apart, and corrected them likewise. That changed their energies by +0.01 eV at +1. HSE06 wasn't run in that cell, and its energies at those charges are given the same changes.", "As the Fermi level rises through the gap, the defect's charge goes from +1 to 0. (+1/0) is shallow: no deeper state of its electron was found, and a hydrogen-like model with a calculated band mass of 0.1 free-electron masses binds it by roughly 0.01 eV. No negative state was found to be stable in the gap.", "Counting from the valence-band top, the study from r²SCAN's energies, in HSE06's gap of 1.35 eV on r²SCAN's structure, has (+1/0) shallow, about 0.01 eV from the conduction-band bottom by a hydrogen-like model.", "At a charge of +1, it has 4 Se at 2.54 Å, where Cu had 4 Se at 2.42 Å.", "In HSE06 some of the charge is in a band at a charge of 0, so that state is left out.", "The defect's own relaxation in HSE06 gained 0.00 eV at +1.", "These further numbers aren't settled. A state at a charge of 0 isn't counted, since some of the charge is in a band. If it is counted, then by HSE06's own states, at +1 and 0, (+1/0) lies 0.73 eV inside the conduction band. The energy of so spread an electron depends on the cell. At its one k-point, the perfect crystal's lowest empty level lies 1.04 eV above the conduction-band bottom, and the electron gains up to 0.12 eV by exchange with itself."]}, "run_times": {"this_property": ["Our DFT code, r²SCAN single point (8 atoms, 75 k-points): 12 s on 4 vCPUs (Intel Xeon).", "Our DFT code, HSE06 single point with band energies (8 atoms, 5×5×5 k-mesh, bands at 1 k-point): 2.5 min on 16 vCPUs (Intel Xeon).", "Our DFT code, r²SCAN single point with band energies (8 atoms, 5×5×5 k-mesh, bands at 4 k-points): 17 s on 4 vCPUs (Intel Xeon).", "Our DFT code, r²SCAN DFPT Γ-point phonons, permittivity and Born charges with their ground state (8 atoms, 245 k-points, 245-point k-mesh for the density and further k-points of its own for the field's response): 2.4 min on 16 vCPUs (Intel Xeon).", "pydefect, finite-size charge corrections, 9 runs: 2 to 3 s each on 4 vCPUs (AMD EPYC), summing to 22 s.", "Its runs, timed or not, include those on the perfect crystal, and the semilocal search for the defect's structures."]}}